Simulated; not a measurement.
{"film": "amorphous InGaZnO₄", "defect": "an oxygen vacancy", "series": "Oxygen vacancies in amorphous InGaZnO₄, from site to site", "method": "Plane-wave PAW DFT in our DFT code, at the one k-point (¼, ¼, ¼) and at the film's own fixed lattice. r²SCAN found the structures, with the middle of a smooth cutoff at 330 eV in the searches and then at 540 eV. HSE06, DD-PBE0 and HISS are single points at those structures, at 510 eV. DD-PBE0 has 1/ε∞ = 0.276 of exact exchange, by the film's calculated ε∞, and HISS is a double range-separated hybrid. An even number of electrons was relaxed without spin, and then tested for a lower magnetic state in r²SCAN, but in the hybrids only at saddles with a narrow gap. \"HSE06, relaxed\" is no single point, but has each structure converged again in HSE06. At each charge DFT relaxed starting structures about the site, and for a full shell that stayed there a learned potential proposed more. The lowest form at the site was taken, which needn't be the lowest in the cell. Where hops were searched, it then settled, step by step, into any lower minimum that it reaches with its electrons kept, either over less than 0.2 eV or, if that minimum is no hop away, by a way no higher than its lowest hop. Values are for the settled form unless they say otherwise. A vacancy lies at that O site of the perfect film which is left over when all O are matched to those by the least movement, so it can move while trapped electrons stay on some of the same metals. An ionised one often settles at another site, and its main level then includes that move. Annealing, which wasn't done, would let an ionised one find lower sites and the glass close up further about it, and so raise its levels. A formation energy has the Fermi level at the conduction edge, counts O from ½O₂ and H from ½H₂ at rest, and has Kumagai and Oba's correction for a charge's images. A level (q/q′) is the Fermi level at which those charges tie. Levels are counted from the same method's conduction edge in the perfect cell, with its atoms at rest, so a negative one is in the gap and a positive one in the band. That edge is at Γ, from a 2×2×2 mesh. Electrons that spread over more than a quarter of the atoms are the band's, and give no value. Atoms' shares and charges, lengths and harmonic wavenumbers are r²SCAN's. A free energy adds the ideal gas and three modes for each atom that comes or goes, and no other change in the film's vibrations or edges. To see whether the glass itself had relaxed, each full shell's form was undone, with any missing O put back in the best of up to 25 holes. A form one hop away wasn't, and may include such a gain. It's the end of one of the lowest few hops, and others may end lower. In, Ga and Zn count as bonded to O within 2.65, 2.35 and 2.5 Å, and to H within 2.45, 2.2 and 2.25. A bond to O is broken or made if it passes that by 0.15 Å on both sides. Coordinates are in Å from the O, the vacant site, the H or the middle of two H.", "film's_making": "The film is modelled by 8 cubic, periodic and stoichiometric cells of 168 atoms, with no surface and no hydrogen of their own. A learned potential cooled each from a melt, at 10 K/ps from 1,900 to 700 K, at no pressure. r²SCAN relaxed the cells to zero pressure, though a cube keeps a shear stress of about 1 GPa, and aged them: it put a vacancy (neutral, and +2) or a proton at each O, or a hydride beside each metal atom, relaxed, undid that and relaxed again, and kept any form that was over 0.04 eV lower with no O–O or metal–metal bond. A wider search can still find lower ones. A sputtered or ALD film isn't made so, and its structure may differ.", "known_errors": "At 34 sites r²SCAN's search was repeated with twice the effort and another seed. Of their 60 forms, 49 kept their energy within 0.05 eV. Seven came out lower, by up to 0.4 eV (about 30% of r²SCAN's gap), and four higher, by up to 0.75. Forms in five compositions were relaxed again in cells eight times as large, in r²SCAN at the lower cutoff and with no new search. Some bare vacancies then gave their electrons to the band, and fell by 0.4 to 1.5 eV (30% of r²SCAN's gap or more), so the small cell can hold forms that a film wouldn't. They were all three neutral ones whose filled level lay within 0.3 eV of the conduction edge, three of 13 from there to 0.7, and seven of nine at +1 within 0.6, but none of 13 deeper forms. With electrons kept at the defect, 39 levels moved by 0.05 eV (root mean square; 4% of that gap), and 81 formation energies by 0.06, but 20 others, in which more than five atoms move over 0.5 Å, by 0.18 (15%). At the same structures, 16 r²SCAN levels differed in VASP by 0.04 eV, and 40 formation energies by 0.07 (root mean squares; 3 and 5% of the gap). From each method's conduction edge, 29 levels lay on average 0.57 eV higher in r²SCAN than in the RPA with G₀W₀'s edge, and 0.40 higher in HSE06 (19 and 14% of G₀W₀'s gap). DD-PBE0's and HISS's differed from the RPA's by 2 and 5% of it (root mean squares), though their gaps are 17% wider. Where the ionised vacancy barely stays at its site, how far it settles depends on the search. ", "lab_check": "We found no measured thermodynamic level or formation energy of this defect in an amorphous film, so those and their trends with composition are unchecked. In crystalline ZnO, each method makes the vacancy deep, with no stable +1 charge, as is observed. Its filled level's depth there was 32% (1.0 eV) less than its absorption peak's energy in HSE06, which misses our bar of 0.8 eV, and 9 to 11% less in DD-PBE0 and HISS. With no bar set, 53 neutral vacancies' filled levels in amorphous InGaZnO₄ were compared with the mean optical depths of states in two sorts of transistor, which were put down to vacancies only by comparison with DFT. On average HSE06's were 17 and 31% too shallow, DD-PBE0's 36 and 13% too deep, and HISS's within 15%. HSE06's gap of amorphous InGaZnO₄ is 21% under measured ones, and DD-PBE0's and HISS's are 8 to 9% over.", "cell": {"atoms": "In24 Ga24 Zn24 O96", "side_Å": 12.85, "film's_density_g/cm³": 5.84}, "site": "cell 7, site 114 (InGaZn2), an O that was chosen at random, apart from its cell's others, but its defect then led to a lower form of the cell, in which it needn't be a typical one", "that_O_in_the_perfect_film": {"its_metals_(and_how_many_O_each_has)": "Ga at 1.90 Å (4 O), Zn at 2.02 Å (5 O), Zn at 2.04 Å (5 O), In at 2.28 Å (6 O)", "Bader_charge_e": -1.31, "electron's_potential_energy_over_the_mean_at_O_eV": -0.29, "atoms_within_3.5_Å_xyz": "O 0.00 0.00 0.00; Ga -1.41 -1.16 0.52; Zn 0.64 1.29 1.41; Zn 1.85 -0.72 -0.47; In -1.41 1.34 -1.18; O -2.69 -0.38 -0.57; O -1.28 -0.95 2.33; O 2.63 0.50 0.95; O 0.67 -2.14 -1.86; O 2.16 0.56 -2.07; O -1.36 -2.91 -0.14; O 1.21 2.95 0.45; O -1.42 0.01 -2.89; In 0.58 -0.55 -3.22; O -0.07 2.61 -2.15; O 0.98 0.52 3.26; O -0.78 2.29 2.48; O -2.62 2.29 0.25"}, "cell's_gap_eV": {"r²SCAN": 1.3, "HSE06": 2.42, "DD-PBE0": 3.37, "HISS": 3.34, "HSE06, relaxed": 2.49}, "calculated_static_permittivity_in_the_correction": 13.1, "charges": [{"charge": "+2", "starting_structures": "30, of which 2 went to another place or bonding", "has_settled_at_another_O_site": {"its_metals_(and_how_many_O_each_has)": "Ga at 1.89 Å (4 O), Zn at 1.98 Å (4 O), Zn at 2.01 Å (5 O), Zn at 2.13 Å (4 O)", "Bader_charge_e": -1.28, "electron's_potential_energy_over_the_mean_at_O_eV": -0.15}, "from_the_chosen_site_Å": 7.0, "film's_change": {"furthest_move": "O by 2.94 Å", "move_over_0.5_Å": "5 O", "bonds_broken": "4 In–O, 1 Ga–O and 4 Zn–O", "bonds_made": "3 In–O, 2 Ga–O and 5 Zn–O"}, "atoms_within_3.5_Å_xyz": "O -0.79 -1.46 -0.33; Zn -1.96 -0.15 0.60; O 1.78 -0.34 1.00; Zn 0.97 1.54 0.97; Ga 0.62 -1.76 0.90; Zn 0.89 0.47 -2.09; O 1.05 1.92 -0.88; O -1.18 1.61 1.52; Ga -0.68 -2.23 -2.04; O 0.82 -1.34 -2.72; O -3.01 0.60 -0.84; O -0.05 -2.06 2.55", "formation_energy_eV": {"r²SCAN": 2.5, "HSE06": 2.74, "DD-PBE0": 3.6, "HISS": 3.79, "HSE06, relaxed": 2.82}, "of_which_the_images'_correction_in_r²SCAN_eV": 0.36, "formation_energy_at_the_chosen_site,_before_it_settles_eV": {"r²SCAN": 3.29, "HSE06": 3.41, "DD-PBE0": 4.23, "HISS": 4.31, "HSE06, relaxed": 3.44}}, {"charge": "+1", "starting_structures": "4, of which 2 gave electrons to the conduction band", "trapped_electrons": {"of_the_highest_filled_level": "Ga with 3 O has 25% (and gains 0.47 e), Zn with 4 O has 12% (and gains 0.16 e)", "closest_of_those_metals": "Ga–Zn at 3.25 Å, against 3.43 in the perfect film"}, "film's_change": {"furthest_move": "O by 0.74 Å", "move_over_0.5_Å": "4 O and 1 Zn", "bonds_broken": "3 In–O and 2 Zn–O", "bonds_made": "3 Zn–O"}, "trapped_electrons'_Kohn–Sham_level_eV": {"r²SCAN": -0.75, "HSE06": -1.33, "DD-PBE0": -2.2, "HISS": -1.91, "HSE06, relaxed": -1.29}, "formation_energy_eV": {"r²SCAN": 4.69, "HSE06": 4.68, "DD-PBE0": 5.14, "HISS": 5.45, "HSE06, relaxed": 4.71}}, {"charge": "0", "starting_structures": "35, of which 7 gave electrons to the conduction band", "trapped_electrons": {"of_the_highest_filled_level": "In with 4 O has 20% (and gains 0.67 e), Zn with 4 O has 16% (and gains 0.35 e), Zn with 4 O has 6% (and gains 0.12 e)", "closest_of_those_metals": "In–Zn at 2.64 Å, against 3.31 in the perfect film"}, "film's_change": {"furthest_move": "Ga by 0.76 Å", "move_over_0.5_Å": "1 Ga and 1 In", "bonds_broken": "1 In–O", "bonds_made": "1 Ga–O"}, "atoms_within_3.5_Å_xyz": "In -0.98 1.08 -0.82; Zn 0.54 1.25 1.33; Zn 1.93 -0.77 -0.47; Ga -2.04 -1.50 0.77; O -2.67 -0.44 -0.55; O 0.72 -2.05 -1.73; O -1.33 -0.86 2.31; O 2.62 0.45 0.93; O 2.16 0.57 -2.02; O -1.36 0.10 -2.76; O 1.21 2.97 0.46; O -1.34 -3.03 -0.05; In 0.61 -0.54 -3.22; O -0.15 2.59 -2.18; O 0.96 0.57 3.20; O -2.52 2.27 0.20", "trapped_electrons'_Kohn–Sham_level_eV": {"r²SCAN": -0.44, "HSE06": -0.99, "DD-PBE0": -1.82, "HISS": -1.47, "HSE06, relaxed": -1.06}, "formation_energy_eV": {"r²SCAN": 4.08, "HSE06": 3.86, "DD-PBE0": 3.92, "HISS": 4.29, "HSE06, relaxed": 3.86}, "a_lower_form_one_hop_away": {"hop": "the vacancy moves", "barrier_in_r²SCAN_eV": 1.38, "formation_energy_eV": {"r²SCAN": 2.73, "HSE06": 2.33, "DD-PBE0": 2.35, "HISS": 2.53, "HSE06, relaxed": 2.33}}}], "level_(+2/0)_from_the_conduction_edge_eV": {"r²SCAN": 0.79, "HSE06": 0.56, "DD-PBE0": 0.16, "HISS": 0.25, "HSE06, relaxed": 0.52}, "stable_charge_at_the_conduction_edge,_before_any_hop": {"r²SCAN": "+2", "HSE06": "+2", "DD-PBE0": "+2", "HISS": "+2", "HSE06, relaxed": "+2"}, "those_methods_agree_on_it": true, "levels_with_every_charge_at_the_chosen_site_eV": {"(+2/0)": {"r²SCAN": 0.4, "HSE06": 0.23, "DD-PBE0": -0.16, "HISS": -0.01}, "(+2/+1)": {"r²SCAN": 1.4, "HSE06": 1.28, "DD-PBE0": 0.91, "HISS": 1.14, "HSE06, relaxed": 1.27}, "(+1/0)": {"r²SCAN": -0.61, "HSE06": -0.83, "DD-PBE0": -1.22, "HISS": -1.16, "HSE06, relaxed": -0.85}}, "correlation_energy_U_there,_the_second_electron's_level_less_the_first's_eV": {"r²SCAN": -2.01, "HSE06": -2.1, "DD-PBE0": -2.13, "HISS": -2.3, "HSE06, relaxed": -2.13}, "notes": ["Adding this defect and undoing it lowered the cell by 0.24 eV in r²SCAN, so the search began again from the lower cell, in which the chosen O may have moved, and all values are counted from that.", "In HSE06, DD-PBE0, HISS and relaxed HSE06, the other charge is the stable one after that hop."], "note_on_the_runs": "A run of rough relaxations has up to four, with the time of all and the steps of the longest.", "run_times": ["rough r²SCAN relaxations of a search, in our DFT code, 89 runs (167 to 168 atoms): 36 to 689 s each on 8 vCPUs (AMD EPYC).", "relaxations with a learned potential, and not DFT, 6 runs (167 atoms): 6 to 8 s each on one shared H100.", "r²SCAN relaxation and single point, in our DFT code, 6 runs (167 to 168 atoms): 189 to 1,124 s each on 8 vCPUs (AMD EPYC, Intel Xeon).", "single points in HSE06, DD-PBE0, HISS, with the search for lower states, in our DFT code, 4 runs (167 to 168 atoms): 37 to 56 s each on one H200.", "HSE06 relaxation and single point, in our DFT code, 4 runs (167 to 168 atoms): 25 to 30 s each on one H200.", "rough r²SCAN relaxations of a search, in our DFT code, 2 runs (167 atoms): 772 to 1,007 s each on 4 vCPUs (Intel Xeon).", "single points in HSE06, DD-PBE0, HISS, with the search for lower states, in our DFT code (167 atoms): 121 s on one H100.", "HSE06 relaxation and single point, in our DFT code (167 atoms): 54 s on one H100.", "the molecule O₂ in each method, in our DFT code (2 atoms): 231 s on 8 vCPUs (AMD EPYC).", "r²SCAN force constants by finite differences, in our DFT code (168 atoms): 221 s on 8 vCPUs (AMD EPYC).", "single points in r²SCAN, HSE06, DD-PBE0, HISS, with the search for lower states, in our DFT code (168 atoms): 129 s on one H200.", "single points in HSE06, with the search for lower states, in our DFT code (168 atoms): 39 s on one H200.", "r²SCAN relaxation and single point, in our DFT code (168 atoms): 13 s on one H200."]}